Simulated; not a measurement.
{"formula": "Ti3Fe2Ga3", "space_group": "P-62m", "property": "surface energy and work function", "of": {"face": "(1 1 -2 0)", "terminations": ["2 Ti, with Ga at 0.16 Å beneath it as cut", "Ti, with 2 Fe at 0.53 Å beneath it as cut"]}, "method": {"name": "r²SCAN on a slab", "program": "dft", "known_error": "In our r²SCAN tests on four faces of Fe and Ni, work functions were 0.25 to 1.0 eV too low, and Fe's mean surface energy matched measurement; other magnets' are untested."}, "notes": ["The slab was started in the crystal's magnetic order, and no other was tried at the face.", "The surface stress is rough: in our test on one face of a metal, it went from 0.8 to 1.9 N/m with the mesh and the thickness.", "The moments are sizes, for each element's outermost atoms, however deep those lie. Each is within a sphere whose radius is about 0.4 of its atom's shortest bond, so a change in that bond at the face changes the value by that alone.", "The cut breaks 22.7 Ti–Ga (2.87 Å), 11.3 Ti–Fe (2.51 Å), 5.7 Fe–Ga (2.60 Å) and 5.7 Ga–Ga (2.70 Å) bonds per nm², for the two new faces together.", "The slab's two sides differ, so its energy and stress are their means, and any pair of numbers is in the order of the terminations.", "The slab is bare and stoichiometric. A learned potential (PET-OMat) chose its cut and starting positions, from which r²SCAN relaxed it, with its middle held. A reconstruction may have been missed, and no other thickness was tried.", "The remaining notes are on the crystal's structure and ground state.", "r²SCAN puts the magnetic metals Cr, Fe and Co too low in energy beside many of their compounds, so one that has been made can seem unstable, most of all where that element is among its competing phases.", "r²SCAN can give a metal moments that are too large, or that the real one lacks, and can choose the wrong order."], "values": {"mean_surface_energy_J_per_m2": 1.74, "work_function_eV": [3.77, 4.21], "mean_tensile_surface_stress_averaged_over_directions_N_per_m": 1.2, "outer_atoms_move_out_from_slab_middle_A": [{"Ti": -0.18}, {"Ti": -0.17}], "moment_within_spheres_of_topmost_atoms_μB": [{"Ti": 0.69, "Fe": 1.62}, {"Ti": 1.08, "Fe": 2.68}], "their_moment_within_spheres_in_the_crystal_μB": [{"Ti": 0.5, "Fe": 1.85}, {"Ti": 0.5, "Fe": 1.85}]}, "structure": {"cell": {"a": 6.645, "c": 3.067}, "sites": [["Ti", "3f", 0.4202, 0, 0], ["Fe", "2d", "1/3", "2/3", 0.5], ["Ga", "3g", 0.7652, 0, 0.5]], "relaxed_in": "r²SCAN", "starting_structure": "a calculated one, made by putting other elements into a structure from the Materials Project or the Crystallography Open Database and relaxing it with the learned potential PET-OMat", "slab": {"atoms": 32, "thickness_A": 13.3, "surface_cell": {"a": 3.07, "b": 11.51, "gamma": 90.0}}}, "ground_state": {"method": "r²SCAN", "program": "dft", "energy_above_hull_meV_per_atom": 88, "magnetic_order": "ferrimagnetic"}, "notes_on_the_results": {"notes": ["Another cut of this face gives 1.66 J/m², as the mean of its two sides."]}, "run_times": {"this_property": ["The learned potential PET-OMat, first guess at the structure, which DFT may not use (8 atoms): 8 s on 4 vCPUs (AMD EPYC).", "The learned potential PET-OMat, screening and relaxations of candidate slabs, 3 runs (at most 96 atoms): from 31 s (1 face) to 2.4 min (9 faces) on 16 vCPUs (AMD EPYC), summing to 3.7 min.", "r²SCAN relaxation in a fixed cell, 5 runs (spin-polarised, cell with vacuum): from 33 s (32 atoms, 36 k-points, 4 steps) to 3.3 min (32 atoms, 48 k-points, 5 steps) on 16 vCPUs, summing to 10 min.", "r²SCAN single point, 9 runs (spin-polarised): from 31 s (8 atoms, 1,782 k-points) to 2.6 min (32 atoms, 90 k-points, cell with vacuum) on 16 vCPUs, summing to 13 min.", "Together these used 7.3 vCPU-hours.", "These runs were for 5 cuts of its faces together."]}}